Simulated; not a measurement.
{"formula": "Li2MnFe(BO3)2", "space_group": "Cc", "property": "orbital make-up of the electronic states", "method": {"name": "r²SCAN+U (U = 1.7 eV on Mn and 2.5 eV on Fe), with Löwdin's projections of the states", "program": "our DFT code", "known_error": "In our tests on eleven compounds of Cr to Ni, VASP's U, which acts on other orbitals than our DFT code's, gave the d states 1 to 9 points more of the valence edge, in one made the lowest empty state another band's, and moved the d states' centre up by up to 0.4 eV and the anion's p down by up to 0.6 in the five where those were compared, while another choice of orbitals often changes a share by 10 to 60% of itself."}, "notes": ["Our DFT code projects the states on free atoms' orbitals, made orthogonal by Löwdin's method, and our own script averages over energy, so counts and shares are approximate.", "A shell's centre is the mean energy of the middle 80% of its filled states, over all its element's atoms, and its marks are the means around their 10% and 90% points. Its count includes its share of the bonds, so a formally empty shell has one too.", "What a shell has below the lowest energy that is counted, as in the 2s bands of N, O and F, is left out, so its count can be short.", "Energies are from the valence-band top, and states are counted down to −12 eV. A shell may have gaps between its marks, so its centre is a mean and needn't be a level. Weight in a distant band can pull a mark far out, and the centre too.", "The U lowers the filled states of the shell that it acts on and raises the empty ones, so these figures depend on its size.", "The shares of the highest filled and the lowest empty state are means over any states that are degenerate with them. Those within 0.3 eV can differ, since a flatter band nearby can outweigh that state.", "The rest of the states lies in shells that aren't named, such as most elements' outer s, or in no orbital, as between the atoms. At the lowest empty state it is so large that the named shells are a poor description. Most metals' empty p shells aren't projected on, so their neighbours' counts and shares take in part of that weight.", "The remaining notes are on the crystal's structure and ground state.", "In our tests on oxides, the gap in r²SCAN with a U missed measured ones by 0.5 eV on average, and was about as often too wide as too narrow.", "r²SCAN+U can choose the wrong magnetic order, or give one to a crystal that really has none."], "caution": "The crystal's structure or ground state is in some doubt; see the notes after the results.", "structure": {"cell": {"a": 5.184, "b": 8.931, "c": 10.244, "beta": 91.25}, "sites": [["Li", "4a", 0, 0.0049, 0], ["Li", "4a", 0.1759, 0.4888, 0.2472], ["Mn", "4a", 0.0037, 0.333, 0.5296], ["Fe", "4a", 0.1808, 0.1564, 0.2819], ["B", "4a", 0.0074, 0.3314, 0.0396], ["B", "4a", 0.1717, 0.1693, 0.7881], ["O", "4a", 0.0207, 0.0432, 0.8032], ["O", "4a", 0.0594, 0.3029, 0.7496], ["O", "4a", 0.1111, 0.1917, 0.0694], ["O", "4a", 0.1592, 0.4564, 0.0543], ["O", "4a", 0.2533, 0.1564, 0.4971], ["O", "4a", 0.4343, 0.1616, 0.815]], "relaxed_in": "r²SCAN+U (U = 1.7 eV on Mn and 2.5 eV on Fe)", "starting_structure": "a calculated one from the Materials Project"}, "values": {"filled_shells": {"Mn 3d": {"electrons_per_atom": 5.2, "centre_eV": -2.55, "lower_mark_eV": -5.2, "upper_mark_eV": -0.8}, "Fe 3d": {"electrons_per_atom": 6.2, "centre_eV": -3.27, "lower_mark_eV": -6.1, "upper_mark_eV": -0.3}, "B 2p": {"electrons_per_atom": 1.0, "centre_eV": -5.97, "lower_mark_eV": -6.9, "upper_mark_eV": -3.7}, "O 2p": {"electrons_per_atom": 5.1, "centre_eV": -4.32, "lower_mark_eV": -7.2, "upper_mark_eV": -1.8}}, "shares_within_0.3_eV_of_the_valence_band_top_percent": {"Fe 3d": 89, "O 2p": 8, "Mn 3d": 1, "B 2p": 1, "the rest": 1}, "shares_within_0.3_eV_of_the_conduction_band_bottom_percent": {"Fe 3d": 77, "O 2p": 6, "Mn 3d": 2, "B 2p": 2, "the rest": 13}, "shares_of_the_highest_filled_state_percent": {"Fe 3d": 88, "O 2p": 10, "Mn 3d": 1, "the rest": 1}, "shares_of_the_lowest_empty_state_percent": {"Fe 3d": 21, "O 2p": 3, "Mn 3d": 1, "B 2p": 1, "the rest": 75}}, "ground_state": {"method": "r²SCAN+U", "program": "our DFT code", "energy_above_hull_meV_per_atom": 2, "magnetic_order": "antiferromagnetic"}, "notes_on_the_results": {"notes": ["The remaining notes are on the crystal's structure and ground state.", "The lowest calculated mixture of competing phases rests on the fitted energy of Fe, with which that metal's compounds are usually off by 0.1 eV for each of its atoms, and seldom by over 0.3. Alloys and other metal-rich compounds of Fe are left out in r²SCAN+U, and one of them might lower the mixture.", "The electrons with a U may settle in several states, and this is the lowest that a search found in this cell."]}, "run_times": {"this_property": ["Our DFT code, r²SCAN+U single point with density of states (48 atoms, 45 k-points, 462-point k-mesh for the density of states, spin-polarised): 2.5 min on 16 vCPUs (AMD EPYC)."]}}